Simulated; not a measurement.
{"formula": "CuAlSeS", "space_group": "I2_12_12_1", "property": "point defect", "of": {"defect": "Cu on Al's site"}, "method": {"name": "r²SCAN supercell at one k-point, searched from several starting structures in PBEsol, corrected for its size, and set against HSE06's band edges", "program": "VASP 6.6.1, with our DFT code for the band edges and the permittivity, and pydefect 0.10.1 for the correction"}, "notes": ["Charges from +2 to −4 were calculated, in a supercell of 48 atoms whose images lie 10.2 Å apart. There, at one mean-value k-point, away from Γ, VASP relaxed 23 defect structures with PBEsol, and then, with r²SCAN, the best at each charge that the defect held. A relaxation stops, often at its first step in the second functional, once it is predicted to gain under 4 meV more in the first or 8 meV in the second, and that gain is counted. One that runs out of steps may have up to 50 meV left. The size correction (after Kumagai and Oba) uses a static permittivity of 8.3 to 8.6 by axis.", "Each charge's spin was chosen at a k-point that splits degenerate levels, and in PBEsol unless another came close there, so a higher one may be the true one. Only the nearest neighbours are listed, so longer bonds may be left out.", "The remaining notes are on the crystal's structure and ground state.", "r²SCAN puts Cu's and Ag's filled d levels too high, so such a compound's gap is typically 0.6 to 1.1 eV too narrow, and can close."], "caution": "Some of these results are doubtful; see the notes after them.", "values": {"stable_charges": null, "transition_levels": null, "formation_energy_with_fermi_level_at_valence_band_top_eV": null, "formation_energy_with_fermi_level_in_mid_gap_eV": null}, "structure": {"cell": {"a": 5.447, "b": 5.436, "c": 10.765}, "sites": [["Cu", "4c", 0, 0.25, 0.1395], ["Al", "4c", 0, 0.25, 0.6297], ["Se", "4b", 0.25, 0.4978, 0], ["S", "4a", 0.2614, 0, 0.25]], "relaxed_in": "r²SCAN", "starting_structure": "a calculated one from the Materials Project"}, "ground_state": {"method": "r²SCAN", "program": "our DFT code", "energy_above_hull_meV_per_atom": 9, "magnetic_order": "none"}, "notes_on_the_results": {"notes": ["The band edges are HSE06's, by our DFT code, 2.6 eV apart. Aligned by the mean electrostatic potential, HSE06's valence-band top lies 0.76 eV below r²SCAN's, and its conduction-band bottom 0.04 eV above r²SCAN's, whose gap is 1.83 eV with the supercell's settings. Unless it is said below, a deep level stays put while those edges move, so its depth changes by that edge's shift.", "The defect's levels aren't settled, since at a charge of −4 the whole cell rearranged. Started from the same rearrangement, the perfect supercell gains nothing that matters in PBEsol, so the rearrangement is the defect's own, and reaches too far for this cell.", "The study goes on without counting those runs of the defect, so none of the numbers below is settled. That leaves no calculated state at a charge of −4, though one there may be stable. It may lie far lower, so any formation energy below may be far too high, and any charge beyond those that were calculated is a guess. As the Fermi level rises through the gap, the defect's charge goes from 0 to −1, then −2. (0/−1) lies 1.12 eV above the valence-band top and 1.51 eV below the conduction-band bottom. (−1/−2) lies 1.69 eV above the valence-band top and 0.93 eV below the conduction-band bottom. But one of the defect's orbitals is on the border between those that move with their band edge and those that don't, which leaves its acceptor level (between 0.36 and 1.12 eV above the valence-band top) unsettled.", "At a charge of −2, it has 2 S at 2.27 Å and 2 Se at 2.43 Å, where Al had 2 S at 2.28 Å and 2 Se at 2.38 Å. At a charge of −1, with one unpaired electron and 34% of the atoms' spin on one Cu and one Se, it has 2 S at 2.26 to 2.29 Å and 2 Se at 2.41 Å, where Al had 2 S at 2.28 Å and 2 Se at 2.38 Å. At a charge of 0, with two unpaired electrons, it has 2 S at 2.28 Å and 2 Se at 2.41 Å, where Al had 2 S at 2.28 Å and 2 Se at 2.38 Å.", "Formation energy, not settled: 0.12 eV with the Fermi level in mid-gap (0.32 eV at the valence-band top and −2.13 eV at the conduction-band bottom), under the conditions of growth that favour the defect most, with chemical potentials, counted from the elements at 0 K, of −0.10 eV for Cu and −2.26 eV for Al, in equilibrium with solid CuAlSe₂ from the Materials Project and solid Cu₂AlSe₃ from OQMD. Under the conditions that favour it least, it costs 1.13 eV more. Where the energy is below zero, the defect would form until it had moved the Fermi level. These energies put the crystal 9 meV per atom above its competing phases of other formulas, which is within the functional's error, so it is taken as level with them, which narrows the chemical potentials' range or fixes them.", "At a charge of 0 the defect can capture an electron from the conduction-band bottom, which frees 1.51 eV. Its luminescence isn't settled, since its level (0/−1) turns on whether one of its orbitals moves with a band edge, which is in doubt, so these numbers are only for information. The atoms then move, by 0.9 amu^½ Å in mass-weighted distance, and give 0.08 eV to phonons, so the emission peaks at 1.43 eV. Of that relaxation, 0.06 eV is the correction for the cell's size, mostly for the ions' polarisation beyond it. The motion and its forces are only those within the cell. They relax too little within the cell for the phonons' energy to be told from noise, but by a classical estimate the band is 0.15 eV wide at half its height at 300 K. As it came, that energy is 34 meV, for a Huang–Rhys factor of 2.4, which is only for information. The two states' parabolas cross 6.2 eV up, which is the classical barrier to capture without light. Any error in HSE06's gap passes into these energies.", "At a charge of −4 at least one starting structure didn't settle, or rearranged the whole cell, and is left out. Where Cu has a partly filled d or f shell, its levels are less sure, since r²SCAN misplaces such a shell.", "These further numbers aren't settled. A state at a charge of −4 isn't counted, since the whole cell rearranged. If it is counted, then by r²SCAN's own states, at +2, +1, 0, −1, −2 and −4, the uncounted state at a charge of −4 misses being stable by 1.64 eV."], "on_the_method": {"known_error": "This sort of defect wasn't checked systematically, but donors' levels deeper than 0.1 eV were 0.4 eV from measured ones on average, and anion vacancies' 0.6 eV; formation energies were 0.5 eV off for Schottky and Frenkel pairs, nearly all in halides, and a like calculation of neutral oxygen vacancies was 0.8 eV off."}}, "run_times": {"this_property": ["Our DFT code, r²SCAN single point (8 atoms, 72 k-points): 6 s on 4 vCPUs (AMD EPYC 9R45).", "Our DFT code, HSE06 single point with band energies (8 atoms, 75 k-points, bands at 3 k-points): 55 s on 16 vCPUs (AMD EPYC).", "Our DFT code, r²SCAN single point with band energies (8 atoms, 128 k-points, bands at 4 k-points): 11 s on 4 vCPUs (AMD EPYC).", "Our DFT code, r²SCAN DFPT Γ-point phonons, permittivity and Born charges with their ground state (8 atoms, 96 k-points, further k-points of its own for the field's response): 32 s on 16 vCPUs (AMD EPYC).", "pydefect, finite-size charge corrections, 33 runs: 1 to 3 s each on 4 vCPUs (AMD EPYC), summing to 71 s.", "Its runs, timed or not, include those on the perfect crystal, and any on an element, but not those behind its hull of competing phases."]}}